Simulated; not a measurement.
{"defect": "O in place of N", "passivant": "H", "place": "4.1 Å into the GaN from interface 1, the Ga face, (0001), of GaN under Al₂SiO₅", "stack": "Al₂SiO₅ on GaN(0001)", "series": ["H beside an impurity on one N site of GaN (at N98) in a stack of Al₂SiO₅ on GaN(0001), by the impurity"], "model": "The clean cell has 275 atoms and is 11.5 × 11.5 Å in the plane. It repeats 13 Å of GaN and 11 Å of amorphous Al₂SiO₅, with no vacuum. The cell is a periodic stack of 13 Å of GaN(0001), at its own r²SCAN lattice in the plane, and 11 Å of amorphous Al₂SiO₅, of about 2.8 g/cm³. The channel's two faces have 14 Ga–O, 7 N–Al, 5 N–Si, 3 N–H and 1 Ga–H bonds. The film has just enough oxygen to close every shell. The learned potentials NEP89 and PET-MAD melted the film and cooled it over about 110 ps, with restraints that kept the faces' chosen bonds, the layers and a small dipole, and kept it from crystallising. It was chosen from several such quenches for a clean gap and a weak field in the channel, in r²SCAN. r²SCAN made and undid 12 defects in it, to let it settle, and relaxed its atoms and its period. A real interface has many local structures, and this is only one model.", "method": "Plane-wave PAW DFT in our DFT code, with waves that fade out about a cutoff of 510 eV and end at 561, the one k-point (¼, ¼, ¼) and 0.01 eV of Gaussian smearing. The meta-GGA r²SCAN and the screened hybrid HSE06 each relaxed all the atoms, at a fixed lattice. The learned potential PET-MAD, which knows no charge, relaxed 52 starts of the bare defect and 88 with the passivant, and proposed their forms. Rough neutral single points, and then the relaxed states' orbitals, suggested which charges could be stable with the Fermi level between about -0.2 and 3.5 eV on HSE06's scale below. No charge past ±4 was tried, nor past ±2 in a cell that differs from the clean one only by an O atom or an added H. r²SCAN relaxed the likeliest forms, and any that were built by rule, with the charge +1, 0 or −1 when bare and +2, +1 or 0 with the passivant. In each charge that the bare defect or the passivated one held, it also relaxed any new form among the lowest two that another learned potential found from those forms and 32 or more distortions. For the bare and the passivated defect that search had two rounds, whose starts and forms are counted together, repeats included. The second had more and other distortions, and handed up to twice as many forms to r²SCAN. Since the first binding energies suggested that the two cells had settled differently, each was then also started from the other's stable states, with the passivant taken out or put in as ions. HSE06 relaxed the lowest of them, and further starts. Each charge's lowest state was then solved again with a free spin and a search for lower electronic states. A charge counts only if it stays at the defect, and its periodic images are removed by this study's own solution of Komsa and Pasquarello's model for layered dielectrics. The single points are only of the charges that HSE06 holds. So small a cell can't show a shallow level. A layer's band edges are calculated apart, in the same functional on a k-mesh, and lined up by the potential at its inner atoms. They are the bulk material's, and lack a thin layer's confinement, though a monolayer's are those of the lone sheet. A crystal's have r²SCAN's shift from spin–orbit coupling, which nothing else has, and a glass's lie in the tails of its bands. No energy has vibrations or temperature.", "known_errors": "Against 10 measured activation energies of H₂'s reaction with dangling bonds and of the H's loss, with zero-point terms, HSE06 was 0.35 eV off on average (16% of their size). That missed our marks, but beat predicting no change between like cases. The others' mean misses were: HISS 0.36 eV (17%), r²SCAN 0.39 eV (18%). At the Si and Ge of a channel, its barriers counted from H₂ in the gas were on average 0.33 eV too low (21%), and its energies to free an H atom 0.48 eV too high (18%). Some of the measured barriers count from H₂ dissolved in the oxide, which could move that first error by 0.1 eV (6%) either way. Those are all in Si, SiGe, SiC or SiO₂, and no other material's, passivant's or step's energy was checked. r²SCAN's anharmonic X–H stretches were on average 2.6% from 12 measured ones, some of them on free surfaces. That failed our check, as it did no better between like cases than predicting no change. Against 10 measured levels of dangling bonds at Si and SiC under SiO₂, HSE06 was 0.58 eV off on average (28% of the gap). That failed our check, as it did no better between like cases than predicting no change. On Si its +1/0 levels were on average 0.31 eV too low (28%), and its 0/−1 levels 0.13 eV too high (12%). On SiC those of a C adatom over a second-layer C, which may not be the measured centre, were 2.01 eV too high (62%). On the hollow site, which was tried afterwards, its +1/0 level was 0.43 eV too low (13%), and its 0/−1 level 0.92 eV too high (28%). Against 46 measured levels of main-group defects in bulk crystals, placed in the middle of such stacks' channels, HSE06 gave a value for 43, and was 0.13 eV off on average (7% of the gap). That missed our marks, but beat predicting no change between like cases. Against 24 measured levels of transition metals placed likewise, HSE06 was 0.18 eV off on average (13% of the gap). That passed our check. Against 9 measured levels in insulators, which are less surely assigned, HSE06 gave a value for 7, and was 0.54 eV off on average (8% of the insulator's calculated gap), mostly too low. That missed our marks, but beat predicting no change between like cases. Against 36 measured valence offsets at insulators, HSE06 was 0.73 eV off on average (36% of their size), mostly too low. That missed our marks, but beat predicting no change between like cases. HSE06's isotropic hyperfine couplings were a median of 22% from 9 measured ones. That missed our marks, but beat predicting no change between like cases. A 4×4 k-mesh moved r²SCAN's formation energies of seven defects by up to 0.03 eV (about 1%) in a stack on Si that is 12 Å wide, and a Si vacancy's by 0.18 eV (about 5%) in one of 11 Å. The search for forms had one round unless the method says two, and it can miss a lower one, above all in a glass. After one round, a harder search put some charge over 0.1 eV lower in r²SCAN in 18 of 70 random defects, by 0.55 eV on average (19% of those formation energies) and up to 1.3. After two, a third round did so in 8 of 50 others, by 0.47 eV on average (23% of those formation energies) and up to 1.0. A state with fewer than two unpaired electrons had our DFT code's light search for lower electronic states, and its standard one lowered none of 180 such states. In 139 defects, VASP's r²SCAN levels on the same structures differed by 0.02 eV on average (0.8% of the first layer's HSE06 gap). In 73 cases drawn at random, a wider search from another seed found a passivated form over 0.1 eV lower in r²SCAN for 21, by up to 3.44 eV (74% of its binding energy). In 69 cases, VASP's r²SCAN binding energy on the same structures differed by 0.03 eV on average (0.5%).", "notes": ["The lone interstitial: In HSE06's charge +1 it brings the new bonds Ga55–H276 and N70–H276. In HSE06's charge −1 it brings the new bonds Ga46–H276, Ga55–H276 and Ga60–H276.", "Bare: None of the other charges that were tried gave HSE06 a deep level in that range. This cell can't show a shallow level.", "With the passivant: In charge +2 it lies 2.7 Å into the GaN from interface 1, the Ga face, (0001), of GaN under Al₂SiO₅.", "With the passivant: At a level outside the gap of GaN, one of the two charges would in time give its carrier to those bands. It stays at the defect here, since this thin cell's gap is wider or its own atoms hold it."], "conventions": "Edges, levels and orbitals count from each functional's own valence edge of GaN, where that layer comes nearest to the bare defect, though a lone interstitial inside that layer counts from the edge at its own place. A built-in field makes that edge vary with depth, which moves any energy that changes the charge. A binding energy is what it takes to remove the passivant, and a reaction energy is negative where passivation gives energy off. An energy at an edge or at mid-gap has the Fermi level there in GaN, and each defect in its lowest held charge. Atoms keep their numbers in the clean stack, added ones follow those, and z runs across the layers. Each near atom is at its periodic image nearest the defect, so a bond may cross the cell's edge. An IAO charge is an atom's charge in our DFT code's intrinsic atomic orbitals.", "band_edges_eV": {"HSE06": {"GaN": {"valence": 0.0, "conduction": 3.21}, "amorphous Al₂SiO₅": {"valence": -0.78, "conduction": 4.93}}, "HISS": {"GaN": {"valence": 0.0, "conduction": 4.06}, "amorphous Al₂SiO₅": {"valence": -1.03, "conduction": 5.73}}, "TASK": {"GaN": {"valence": 0.0, "conduction": 3.11}, "amorphous Al₂SiO₅": {"valence": -0.62, "conduction": 5.9}}, "r²SCAN": {"GaN": {"valence": 0.0, "conduction": 2.36}, "amorphous Al₂SiO₅": {"valence": -0.52, "conduction": 4.1}}, "G₀W₀ from HSE06, in the bulk crystal, on HSE06's scale, with no like correction to the defect's levels": {"known_error": "G₀W₀'s edges aren't shown to be better than the hybrids'. It has no vertex terms or vibrations, its gap of Si is 1.41 eV, or 26% over the 1.12 measured at room temperature, and a start from r²SCAN made seven crystals' gaps 6 to 15% narrower.", "GaN": {"valence": -0.8, "conduction": 3.11}}}, "binding_energy_eV": {"against a free H atom": {"with both in charge +1": {"HSE06": -0.35, "HISS": -0.44, "r²SCAN": -0.2}, "at the valence edge": {"HSE06": 3.24, "HISS": 3.69, "r²SCAN": 2.66}, "at mid-gap": {"HSE06": 1.63, "HISS": 1.67, "r²SCAN": 1.48}, "at the conduction edge": {"HSE06": 1.58, "HISS": 1.93, "r²SCAN": 1.44}}, "against interstitial H, as found at one place 5.1 Å into the GaN": {"at the valence edge, where HSE06 gives that the charge +1": {"r²SCAN": 0.27}, "at mid-gap, where HSE06 gives that the charge +1": {"r²SCAN": 0.27}, "at the conduction edge, where HSE06 gives that the charge −1": {"HSE06": 1.01, "r²SCAN": 1.02}}}, "reaction_energy_at_mid-gap_eV": {"exchanging atoms with H₂ molecules": {"r²SCAN": 0.85}}, "effect on the gap of GaN": {"bare, it has the charge +1 across the gap, as a fixed charge or an ionised donor; with the passivant, it has a deep level in the gap": ["HSE06", "HISS", "TASK", "r²SCAN"]}, "lowest_held_charges_as_the_Fermi_level_rises_through_that_gap": {"bare": {"HSE06": ["+1"], "HISS": ["+1"], "TASK": ["+1"], "r²SCAN": ["+1"]}, "passivated": {"HSE06": ["+2", "0"], "HISS": ["+2", "0"], "TASK": ["+2", "0"], "r²SCAN": ["+2", "0"]}}, "charge_transition_levels_eV": {"bare": "No deep level was found.", "passivated": {"+2/+1, which are never the lowest together in HSE06": {"HSE06": 3.59, "HISS": 4.13, "TASK": 3.1, "r²SCAN": 2.86}, "+2/0": {"HSE06": 2.43, "HISS": 2.91, "TASK": 1.88, "r²SCAN": 1.79}, "+1/0, which are never the lowest together in HSE06": {"HSE06": 1.28, "HISS": 1.69, "TASK": 0.65, "r²SCAN": 0.72}}}, "agreement_of_the_functionals": {"spread_of_the_binding_energy_at_mid-gap": "0.19 eV, or 12% of HSE06's binding energy", "all_give_the_reaction_with_the_elements_one_sign": true}, "bare_at_mid-gap_in_HSE06": [{"charge": "+1", "net_spin_moment_mu_B": 0, "atoms": [{"atom": "O276", "bonds_angstrom": {"Ga107": 2.006, "Ga110": 2.026, "Ga114": 2.042, "Ga83": 2.072}, "bond_angles_degrees": [108.6, 108.7, 109.1, 109.5, 110.1, 110.9], "iao_charge": -0.7}], "new_bonds_angstrom": {"Ga83–O276": 2.07, "Ga107–O276": 2.01, "Ga110–O276": 2.03, "Ga114–O276": 2.04}, "largest_move_of_a_host_atom_angstrom": {"within 5 Å": 0.11, "beyond": 0.03}, "included_correction_for_periodic_images_eV": 0.11}], "passivated_in_HSE06": [{"charge": "+2", "net_spin_moment_mu_B": 0, "atoms": [{"atom": "O276", "bonds_angstrom": {"Ga107": 1.996, "Ga110": 2.002, "Ga114": 2.031, "Ga83": 2.118}, "bond_angles_degrees": [105.4, 107.9, 109.5, 109.6, 111.5, 112.9], "iao_charge": -0.7}, {"atom": "H277", "bonds_angstrom": {"N122": 1.009}, "iao_charge": 0.27}, {"atom": "N122", "bonds_angstrom": {"H277": 1.009, "Ga107": 1.945, "Ga140": 1.948, "Ga137": 1.948}, "bond_angles_degrees": [102.5, 107.2, 108.4, 109.9, 111.6, 116.3], "iao_charge": -0.8, "iao_charge_in_the_clean_stack": -0.86}, {"atom": "Ga143", "bonds_angstrom": {"O158": 1.787, "N129": 1.956, "N125": 1.972, "O154": 2.031}, "bond_angles_degrees": [81.2, 101.2, 101.7, 107.0, 125.9, 142.4], "iao_charge": 1.0, "iao_charge_in_the_clean_stack": 0.95}, {"atom": "O154", "bonds_angstrom": {"Si238": 1.645, "Ga139": 1.904, "Ga143": 2.031}, "bond_angles_degrees": [86.6, 123.5, 141.6], "iao_charge": -0.81, "iao_charge_in_the_clean_stack": -0.85}, {"atom": "Al235", "bonds_angstrom": {"O157": 1.716, "O153": 1.784, "O203": 1.8, "O185": 1.821}, "bond_angles_degrees": [99.8, 107.0, 107.6, 109.9, 111.6, 120.4], "iao_charge": 1.35, "iao_charge_in_the_clean_stack": 1.32}, {"atom": "O219", "bonds_angstrom": {"Al261": 1.696, "Al178": 1.802}, "bond_angles_degrees": [133.3], "iao_charge": -0.92, "iao_charge_in_the_clean_stack": -0.91}, {"atom": "Al222", "bonds_angstrom": {"O263": 1.757, "O248": 1.805, "O216": 1.81, "O267": 1.842}, "bond_angles_degrees": [93.0, 97.0, 100.1, 106.6, 115.6, 140.3], "iao_charge": 1.38, "iao_charge_in_the_clean_stack": 1.36}], "new_bonds_angstrom": {"Ga83–O276": 2.12, "Ga107–O276": 2.0, "Ga110–O276": 2.0, "Ga114–O276": 2.03, "N122–H277": 1.01, "Ga143–O154": 2.03, "Al206–O249": 2.14, "Al231–O256": 2.21}, "broken_bonds_angstrom": {"N122–Ga143": 3.13, "O154–Al235": 2.8, "O219–Al222": 2.63}, "largest_move_of_a_host_atom_angstrom": {"within 5 Å": 0.95, "beyond": 0.48}, "included_correction_for_periodic_images_eV": 0.38, "near_atoms_angstrom": {"O276": [0.14, 0.69, -0.52], "Ga114": [1.47, -0.68, 0.18], "Ga110": [-1.68, 0.18, 0.15], "Ga107": [0.61, 2.56, -0.01], "N94": [-2.04, -1.58, -0.55], "N129": [1.37, -0.72, 2.15], "N97": [1.01, -2.38, -0.56], "N125": [-1.65, 0.21, 2.11], "Ga83": [0.15, 0.67, -2.64], "H277": [0.39, 1.67, 2.18], "Ga109": [-0.75, -2.92, 0.04], "N102": [3.16, -0.09, -0.56], "Ga143": [-0.09, -0.11, 3.29], "N122": [2.62, 1.93], "N124": [-0.77, -2.92, 1.98], "Ga139": [-2.14, -1.68, 2.5], "N95": [2.35, 2.98], "N92": [-0.77, 3.73, -0.58], "Ga142": [1.02, -2.6, 2.73], "N62": [0.58, 2.45, -3.16], "Ga137": [-0.8, 3.77, 2.58], "O154": [-1.45, -1.3, 4.23], "Ga140": [2.41, 3.0, 2.62], "O158": [0.79, 0.58, 4.68], "O157": [0.91, -2.93, 4.52], "Si238": [-1.92, -1.08, 5.79], "O153": [-1.51, -4.46, 4.55], "Al235": [-3.53, 5.53], "O203": [-1.29, -2.4, 6.57], "O185": [0.44, -4.56, 6.81], "O267": [1.25, 4.72, 6.8], "Al222": [0.91, 3.85, 8.38], "O248": [2.5, 3.0, 8.51], "O263": [-0.15, 2.61, 9.05], "Al178": [0.19, -4.96, 8.72], "O219": [-1.36, 5.09, 8.81], "O216": [1.06, 5.36, 9.36], "Al261": [-2.86, 4.84, 9.56]}}, {"charge": "+1", "net_spin_moment_mu_B": 1, "atoms": [{"atom": "O276", "bonds_angstrom": {"Ga107": 1.954, "Ga114": 2.011, "Ga83": 2.039, "Ga110": 2.105}, "bond_angles_degrees": [97.8, 106.2, 109.7, 113.7, 114.0, 114.8], "iao_charge": -0.7}, {"atom": "H277", "bonds_angstrom": {"N94": 1.032, "Ga110": 1.824}, "bond_angles_degrees": [163.2], "iao_charge": 0.21}, {"atom": "Ga110", "bonds_angstrom": {"H277": 1.824, "N91": 1.926, "N125": 1.947, "O276": 2.105}, "bond_angles_degrees": [89.2, 96.9, 109.2, 114.6, 120.1, 120.2], "iao_charge": 0.67, "iao_charge_in_the_clean_stack": 0.85}, {"atom": "N94", "bonds_angstrom": {"H277": 1.032, "Ga79": 1.92, "Ga119": 1.922, "Ga109": 1.932}, "bond_angles_degrees": [95.3, 98.2, 105.5, 116.5, 117.1, 118.1], "iao_charge": -0.81, "iao_charge_in_the_clean_stack": -0.85}], "new_bonds_angstrom": {"Ga83–O276": 2.04, "N94–H277": 1.03, "Ga107–O276": 1.95, "Ga110–O276": 2.1, "Ga110–H277": 1.82, "Ga114–O276": 2.01}, "broken_bonds_angstrom": {"N94–Ga110": 2.83}, "largest_move_of_a_host_atom_angstrom": {"within 5 Å": 0.48, "beyond": 0.11}, "hirshfeld_spins": {"Ga110": 0.31, "N94": 0.13, "N125": 0.11, "O276": 0.08}, "hyperfine_couplings_MHz": [{"atom": "Ga110", "isotope": "Ga-69", "isotropic": 2968.5, "principal_values": [2885.2, 2890.2, 3130.1]}, {"atom": "O276", "isotope": "O-17", "isotropic": -135.3, "principal_values": [-157.6, -124.2, -124.1]}, {"atom": "H277", "isotope": "H-1", "isotropic": -50.3, "principal_values": [-86.2, -84.1, 19.5]}, {"atom": "N125", "isotope": "N-14", "isotropic": 53.6, "principal_values": [48.0, 48.3, 64.4]}], "localised_orbitals": [{"eV": 1.72, "spin": "up", "filling": 1.0, "share_on_the_near_atoms": 0.74, "largest_shares": {"Ga110": 0.23, "H277": 0.18, "N125": 0.11, "N94": 0.11}}, {"eV": 3.25, "spin": "down", "filling": 0.0, "share_on_the_near_atoms": 0.54, "largest_shares": {"Ga110": 0.15, "H277": 0.09, "N125": 0.08, "O276": 0.07}}], "included_correction_for_periodic_images_eV": 0.11}, {"charge": "0", "net_spin_moment_mu_B": 0, "atoms": [{"atom": "O276", "bonds_angstrom": {"Ga107": 1.911, "Ga83": 1.926, "Ga114": 2.116, "Ga110": 2.177}, "bond_angles_degrees": [91.5, 108.3, 110.3, 112.4, 112.6, 118.6], "iao_charge": -0.73}, {"atom": "H277", "bonds_angstrom": {"Ga110": 1.663, "Ga114": 1.756}, "bond_angles_degrees": [128.1], "iao_charge": -0.2}], "new_bonds_angstrom": {"Ga83–O276": 1.93, "Ga107–O276": 1.91, "Ga110–O276": 2.18, "Ga110–H277": 1.66, "Ga114–O276": 2.12, "Ga114–H277": 1.76}, "largest_move_of_a_host_atom_angstrom": {"within 5 Å": 0.15, "beyond": 0.07}, "localised_orbitals": [{"eV": 0.42, "spin": "both", "filling": 1.0, "share_on_the_near_atoms": 0.8, "largest_shares": {"H277": 0.29, "N94": 0.1, "N129": 0.1, "N125": 0.09}}], "included_correction_for_periodic_images_eV": 0.0}], "hydrogen's_vibrations_in_r²SCAN": {"charge": "+2", "stretches_with_only_that_bond's_atoms_moving_per_cm": [{"bond": "N122–H277", "length_angstrom": 1.012, "with_H": {"harmonic": 3529, "anharmonic_fundamental": 3379}, "with_D": {"harmonic": 2579, "anharmonic_fundamental": 2498}}], "harmonic_modes_of_its_H_with_all_other_atoms_held_per_cm": [725, 828, 3427], "their_zero_point_energy_eV": {"H": 0.309, "D": 0.218}}, "higher_forms_with_the_passivant": {"charge +2": {"r²SCAN": [{"eV_higher": 0.56, "net_spin_moment_mu_B": 0, "new_bonds_angstrom": {"Ga79–H277": 1.95, "Ga83–O276": 2.08, "N94–H277": 1.01, "Ga107–O276": 2.02, "Ga110–O276": 2.02, "Ga114–O276": 2.05}, "broken_bonds_angstrom": {"Ga79–N94": 2.85}}, {"eV_higher": 0.76, "net_spin_moment_mu_B": 0, "new_bonds_angstrom": {"Ga83–O276": 2.11, "N102–H277": 1.03, "Ga107–O276": 2.02, "Ga110–O276": 2.03, "Ga114–O276": 2.03}}, {"eV_higher": 0.8, "net_spin_moment_mu_B": 0, "new_bonds_angstrom": {"Ga83–O276": 2.11, "N97–H277": 1.03, "Ga107–O276": 2.01, "Ga110–O276": 2.04, "Ga114–O276": 2.03}}, {"eV_higher": 0.84, "net_spin_moment_mu_B": 0, "new_bonds_angstrom": {"N69–H277": 1.03, "Ga83–O276": 2.07, "Ga107–O276": 2.01, "Ga110–O276": 2.03, "Ga114–O276": 2.08}, "broken_bonds_angstrom": {"Ga54–N69": 2.41}}, {"eV_higher": 0.93, "net_spin_moment_mu_B": 0, "new_bonds_angstrom": {"N65–H277": 1.03, "Ga83–O276": 2.07, "Ga107–O276": 2.02, "Ga110–O276": 2.06, "Ga114–O276": 2.05}}]}, "charge +1": {"HSE06": [{"eV_higher": 0.09, "net_spin_moment_mu_B": 1, "new_bonds_angstrom": {"Ga83–O276": 1.98, "N94–H277": 1.01, "Ga107–Ga110": 2.62, "Ga107–O276": 2.12, "Ga110–O276": 2.09, "Ga114–O276": 1.95}, "broken_bonds_angstrom": {"N94–Ga110": 3.03}}], "r²SCAN": [{"eV_higher": 0.11, "net_spin_moment_mu_B": 1, "new_bonds_angstrom": {"Ga83–O276": 1.98, "N94–H277": 1.01, "Ga107–Ga110": 2.61, "Ga107–O276": 2.12, "Ga110–O276": 2.08, "Ga114–O276": 1.96}, "broken_bonds_angstrom": {"N94–Ga110": 3.03}}, {"eV_higher": 0.19, "net_spin_moment_mu_B": 1, "new_bonds_angstrom": {"Ga83–H277": 1.78, "Ga107–O276": 2.0, "Ga110–O276": 1.99, "Ga114–O276": 2.03, "O276–H277": 1.09}}, {"eV_higher": 0.31, "net_spin_moment_mu_B": 1, "new_bonds_angstrom": {"Ga83–O276": 2.15, "Ga83–H277": 1.94, "Ga107–O276": 2.01, "Ga110–O276": 1.98, "Ga114–O276": 2.04}}]}, "charge 0": {"r²SCAN": [{"eV_higher": 0.25, "net_spin_moment_mu_B": 0, "new_bonds_angstrom": {"Ga83–H277": 1.57, "Ga107–O276": 1.93, "Ga110–O276": 1.86, "Ga114–O276": 1.94}}, {"eV_higher": 0.32, "net_spin_moment_mu_B": 0, "new_bonds_angstrom": {"Ga83–H277": 1.59, "Ga107–O276": 1.94, "Ga110–O276": 1.92, "Ga114–O276": 1.88}}, {"eV_higher": 0.39, "net_spin_moment_mu_B": 0, "new_bonds_angstrom": {"Ga83–H277": 1.57, "Ga107–O276": 1.86, "Ga110–O276": 1.91, "Ga114–O276": 1.95}}, {"eV_higher": 1.37, "net_spin_moment_mu_B": 0, "new_bonds_angstrom": {"Ga83–O276": 1.86, "N94–H277": 1.03, "Ga107–Ga110": 2.63, "Ga107–O276": 1.94, "Ga114–O276": 1.88}, "broken_bonds_angstrom": {"N94–Ga110": 2.95}}]}}, "run_times": ["r²SCAN relaxation in our DFT code, 23 runs (275 to 276 atoms): 118 to 699 s each on 16 vCPUs (AMD EPYC, AMD EPYC 9755, AMD EPYC 9R45, Intel Xeon, Intel Xeon 6975P-C, Intel Xeon Platinum 8259CL, Intel Xeon Platinum 8488C).", "search of the defect's forms with the learned potential PET-MAD, 6 runs (275 to 276 atoms): 230 to 590 s each on 16 vCPUs (AMD EPYC, Intel Xeon).", "r²SCAN single point with a search for lower states in our DFT code, 4 runs (275 to 276 atoms): 134 to 698 s each on 16 vCPUs (AMD EPYC, AMD EPYC 9755, Intel Xeon).", "r²SCAN rough single points on the proposed forms in our DFT code, 18 runs (275 to 276 atoms): 119 to 240 s each on 16 vCPUs (AMD EPYC, AMD EPYC 9755, Intel Xeon, Intel Xeon 6975P-C).", "r²SCAN relaxation in our DFT code, 38 runs (275 to 276 atoms): 12 to 29 s each on one H100.", "relaxations with a learned potential, and not DFT, 15 runs (275 to 276 atoms): 8 to 21 s each on one shared H100.", "r²SCAN single point with a search for lower states in our DFT code, 6 runs (275 to 276 atoms): 13 to 21 s each on one H100.", "HSE06 relaxation in our DFT code, 4 runs (275 to 276 atoms): 321 to 426 s each on 16 vCPUs (AMD EPYC).", "HSE06 single point with a search for lower states in our DFT code (275 atoms): 43 s on one H200.", "HSE06 relaxation in our DFT code, 9 runs (275 to 276 atoms): 18 to 41 s each on one H100.", "HSE06 single point with a search for lower states in our DFT code, 4 runs (275 to 276 atoms): 40 to 82 s each on one H100.", "HISS single point with a search for lower states in our DFT code, 5 runs (275 to 276 atoms): 55 to 80 s each on one H100.", "TASK single point with a search for lower states in our DFT code, 4 runs (275 to 276 atoms): 13 to 24 s each on one H100.", "TASK single point with a search for lower states in our DFT code (275 atoms): 131 s on 16 vCPUs (AMD EPYC).", "r²SCAN displacements of hydrogen in our DFT code (276 atoms): 696 s on 16 vCPUs (Intel Xeon 6975P-C).", "HSE06 relaxation in our DFT code (276 atoms): 739 s on 32 vCPUs (Intel Xeon).", "HSE06 single point with a search for lower states in our DFT code, 3 runs (276 atoms): 1,349 to 2,276 s each on 32 vCPUs (Intel Xeon)."]}